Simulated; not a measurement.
{"formula": "Pa2BrCl8", "space_group": "C2/m", "property": "relaxed structure and formation energy", "method": {"name": "r²SCAN+rVV10", "program": "dft", "known_error": "On compounds of Pa to Cm in our tests, with or without rVV10, it missed over 50 measured formation enthalpies by 0.07 to 0.08 eV per atom and 147 volumes by 2.2% on average. Its competing phases and elements may have used any of our builds. Put on one zero, their energies agreed within 0.13 meV per atom in nine of ten, but about one magnetic run in fifty ended in another state."}, "notes": ["The values with spin–orbit coupling rest on a further run, with no atom moved and the spins started along c. All the others leave it out. With Pa to Cm we haven't tested the coupling's effect on the formation energy against measurement, and it can differ much between functionals and between programs.", "The hull is built from a list of measured and predicted phases of these elements, in the same method. Most of those were relaxed by a learned potential and then loosely by DFT, which in a few left the potential's cell as it was.", "In our tests the cohesive energies of Th to Cm missed by up to 1 eV per atom.", "A label such as Cl1 counts that element's sites, in the structure's order.", "Our list of phases has no other structure of this formula, so none was compared.", "Few compounds of Pa have been made, so a missing competing phase is likelier than usual.", "A partly filled 5f shell has several states in r²SCAN, and a calculation can end in one that is up to 0.1 eV per atom above the lowest, with another gap and another ranking of the magnetic orders.", "The moments on protactinium are the spins alone, without the orbital moment, which opposes the spin and is usually as large or larger. The real moments on protactinium, and their order, may be quite different, or they may vanish.", "Protactinium has no stable isotope, so this crystal is radioactive.", "r²SCAN+rVV10 can choose the wrong magnetic order, or give one to a crystal that really has none."], "caution": "Some of these results are doubtful; see the notes after them.", "structure": {"cell": {"a": 7.406, "b": 11.39, "c": 9.039, "beta": 98.72}, "sites": [["Pa", "4i", 0.1333, 0, 0.7163], ["Br", "2a", 0, 0, 0], ["Cl", "4i", 0.2148, 0, 0.4367], ["Cl", "4i", 0.4671, 0, 0.8116], ["Cl", "8j", 0.1205, 0.22, 0.7115]], "relaxed_in": "r²SCAN+rVV10", "before_relaxation": {"source": "a calculated one from the Alexandria database", "space_group": "C2/m", "cell": {"a": 8.496, "b": 12.232, "c": 9.077, "beta": 94.12}, "sites": [["Pa", "4i", 0.1232, 0, 0.711], ["Br", "2a", 0, 0, 0], ["Cl", "4i", 0.1816, 0, 0.4217], ["Cl", "4i", 0.41, 0, 0.7952], ["Cl", "8j", 0.1085, 0.2051, 0.7132]]}}, "values": {"formation_energy_eV_per_atom": -2.062, "energy_above_hull_meV_per_atom": 93, "cohesive_energy_eV_per_atom": 4.4, "band_gap_eV": 0.42, "gap_is_direct": true, "least_direct_gap_eV": 0.42, "density_g_per_cm3": 3.64, "volume_Å3_per_atom": 34.26, "magnetic_order": "ferromagnetic", "kind_of_order_is_decided_in_this_method": false, "net_moment_μB_per_formula_unit": 1.0, "formation_energy_with_spin_orbit_eV_per_atom": -2.072, "band_gap_with_spin_orbit_eV": 0.33, "dimensions_of_bonding": 1, "is_polar": false, "nearest_neighbours_Å": {"Pa–Cl": 2.49, "Pa–Br": 2.88}, "neighbours": {"Pa": "5 Cl at 2.49 to 2.73 Å and 1 Br at 2.88 Å [PaCl₅Br octahedron, angles 82 to 99°]", "Br": "2 Pa at 2.88 Å (180° apart)", "Cl1": "2 Pa at 2.69 and 2.73 Å (98° apart)", "Cl2": "1 Pa at 2.49 Å", "Cl3": "1 Pa at 2.51 Å"}, "lowest_mixture_of_other_formulas": [{"formula": "PaCl4", "space_group": "I4_1/amd", "share_of_atoms": 0.455, "formation_energy_eV_per_atom": -2.295, "structure_is_from": "the Materials Project"}, {"formula": "PaCl5", "space_group": "C2/c", "share_of_atoms": 0.436, "formation_energy_eV_per_atom": -2.158, "structure_is_from": "the Materials Project"}, {"formula": "PaBr5", "space_group": "P2_1/c", "share_of_atoms": 0.109, "formation_energy_eV_per_atom": -1.562, "structure_is_from": "the Materials Project"}], "energy_above_that_mixture_meV_per_atom": 93}, "notes_on_the_results": {"notes": ["DFT reaches this structure both by itself and after a learned potential has taken the relaxation's first steps. No distortion of lower symmetry was looked for, except any that an order of spins or orbitals brings, so the crystal may be unstable against one.", "The lowest orders that were compared lie within 1 meV per magnetic atom of each other, so in this method the crystal would order only below about 10 K, if at all, unless other pairs of spins couple more strongly.", "The crystal's relaxation moved far from the starting structure.", "Through its 1 Br and 5 Cl, Pa shares an edge with 1 Pa, and a corner with 1 Pa (Pa–Br–Pa 180°).", "The strongest bonds, judged by their lengths, form chains, and the shortest contact between those is Cl–Cl at 3.37 Å.", "The formation energy is relative to tetragonal Pa, solid Br₂ and Cl₂ molecules.", "The magnetic order is undecided, since the lowest states are too close to rank with confidence.", "The band gap is direct, at the zone-boundary point k = (0, 1, 0.5). Both edges of the gap belong to the majority spin. The valence bands are as high at the zone-boundary point k = (0, 0, 0.5), to within 0.01 eV. The conduction bands are as low at the zone-boundary point k = (0.5, 0.5, −0.5), to within 0.01 eV. r²SCAN puts the filled 5f levels of protactinium too high and the empty ones too low, so the real gap may be much wider than r²SCAN's, as it was by 1.5 to 2 eV in our tests of three dioxides. Here k is in the reciprocal axes of the conventional cell.", "Spin–orbit coupling changes the gap by at most a third, and on average narrows the direct gaps by under a third of the least one, so the bands are taken not to be inverted by it."]}, "run_times": {"relaxation_and_ground_state": ["The learned potential PET-MAD, first guess at the structure, which DFT may not use (11 atoms): 11 s on 4 vCPUs (AMD EPYC).", "r²SCAN+rVV10 single point, 6 runs (11 atoms): from 8 s (30 k-points, light settings) to 25 s (3×3×3 k-mesh, spin-polarised) on 4 vCPUs (Intel Xeon), summing to 1.7 min.", "r²SCAN+rVV10 single point, 23 runs (spin-polarised): from 9 s (22 atoms, 24 k-points, light settings) to 77 s (44 atoms, 16 k-points, light settings) on 16 vCPUs, summing to 7.0 min.", "r²SCAN+rVV10 relaxation, 9 runs (spin-polarised): from 8 s (11 atoms, 63 k-points, 2 steps) to 2.4 min (22 atoms, 120 k-points, 2 steps) on 16 vCPUs (Intel Xeon), summing to 7.7 min.", "r²SCAN+rVV10 single point with band energies, 3 runs (11 atoms, spin-polarised): from 17 s (30 k-points, bands at 19 k-points) to 46 s (240 k-points, bands at 115 k-points) on 16 vCPUs (Intel Xeon), summing to 96 s.", "r²SCAN+rVV10+SOC single point with band energies, 2 runs (11 atoms, 30 k-points): 26 s (bands at 19 k-points) and 34 s (with a search for the band edges over many further k-points) on 16 vCPUs (Intel Xeon).", "Together these used 4.7 vCPU-hours."]}}